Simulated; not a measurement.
{"subject": "Segregation of Al in place of Ti to the coincidence interface of C54 TiSi2(001) with two sheets of graphene", "series": ["Guests in place of Ti at the coincidence interface of C54 TiSi2(001) with two sheets of graphene, in which the guest changes", "Al in place of Ti at the interfaces of TiSi2 (C54), in which the other material or the faces that meet changes"], "method": "Plane-wave PAW r²SCAN+rVV10, at a cutoff of 390 eV, with no spin–orbit coupling, zero-point energy or entropy. The periodic cell has 111 sites and one guest for every 0.59 nm² of the interface, 8.2 Å from its images. Its size is fixed, and its second interface, whose atoms are held, is 16.0 Å away across the TiSi2. The learned potential PET-MAD proposed forms at the interface from 52 starts. r²SCAN+rVV10 relaxed 5 of those forms, mostly the likeliest to be lowest. The perfect crystal, in a cell of 96 sites, was searched likewise. Throughout, the perfect crystal included, the guest replaces one Ti atom. It may prefer another sort of site, which isn't compared here. A guest beside a vacancy wasn't tried, and a large one may lie lower there. Nor was it tried on the sites of the C or inside that, where it may lie lower. Relaxations ran to 0.015 eV/Å, looser than the program's default, on 6 k-points with a Gaussian smearing of 0.25 eV. Each energy is a single point on 41 k-points, at a smearing of 0.15 eV, with a search for lower electronic states, extrapolated to no smearing. In those the program solves a few k-points and interpolates to the rest, which isn't its default, and the search's trials take a coarser mesh. The other cells' meshes are about as dense. The other methods are such single points on r²SCAN+rVV10's lowest structures, scaled to their own volume of TiSi2: rev-vdW-DF2 (390 eV, lengths × 1.0059) and RPBE+D4 (390 eV, lengths × 0.9936). Neighbours are an element's atoms up to 1.25 times as far as its nearest. A segregation energy is a form's energy less that of the guest's lowest form in the perfect crystal, so a negative one means that the interface binds it. Whether the guest would dissolve or precipitate isn't tested.", "known_errors": "In our tests on 6 cases at interfaces, twice the area moved the lowest segregation energy by 0.04 eV on average (8% of the mean size, and at most 0.11 eV), and the change in the work of separation by 0.07 eV on average (8% of the mean size, and at most 0.18 eV). Harder searches on other potentials found a form over 0.05 eV lower, in the bulk or at the interface, in none of 20 random cases, and on the faces in 4 of 20. None of those tests had a compound wire or SiO2. ", "lab_check": "Too few measurements could be compared to pass or fail our segregation energies at interfaces. Against the only one, a loosely measured enthalpy at Al's interface with Al₂O₃, r²SCAN bound the guest too weakly, by 57% of the measured size.", "clean_interface": {"method": "r²SCAN+rVV10", "surface_cells_of_wire_and_partner": [1, 4], "angle_between_their_shortest_lattice_vectors_deg": 0.1, "wire_strain_percent": 0, "partner_principal_strains_percent": [-2.8, -3.4], "wire_thickness_A": 16.0, "partner_thickness_A": 6.6, "wire_atoms_in_a_full_layer": 9, "wire_atoms_added_at_the_interface": 0, "wires_outer_layers": [{"atoms": 1, "spacing_from_the_partners_first_layer_A": 2.15}, {"atoms": 8, "spacing_from_the_partners_first_layer_A": 3.26}], "pairs_across_the_interface": {"Si-C": {"shortest_A": 3.19}, "Ti-C": {"shortest_A": 2.44, "within_2.83_A": {"pairs_per_nm2": 10.2, "mean_A": 2.48}}}, "parted_face": "The faces keep the interface's own arrangement or number of atoms, so they aren't both perfect.", "work_of_adhesion_against_a_perfect_face_J_m2": 0.44, "work_of_parting_one_layer_within_the_wire_J_m2": 3.76, "found_by": "learned potentials' searches over translations and the number of the wire's formula units, with the lowest forms relaxed in r²SCAN+rVV10. The orientation and termination were chosen, and the interface was kept sharp.", "antisites": "The clean interface already has Si on a site of the crystal's Ti (2.0 Å from the plane). Sites here are named by their atoms in the clean cell. So a guest or vacancy in such an atom's place is really on the other sublattice, and its binding includes that antisite's removal, while the other element in its place restores the crystal's order."}, "in_the_perfect_crystal": [{"form": "in place of Ti", "r²SCAN+rVV10": {"site_without_the_guest": {"neighbours": "10 Si at a mean 2.66 Å and 4 Ti at a mean 3.19 Å", "Voronoi_volume_A3": 14.0}, "guest_to_neighbours_A": {"Si": [2.59, 2.59, 2.59, 2.59, 2.82, 2.82, 2.82, 2.83, 2.88, 2.88], "Ti": [3.17, 3.18, 3.18, 3.18]}, "guest_Voronoi_volume_A3": 15.0, "largest_move_of_the_host_A": 0.11, "guest_Bader_charge_e": 1.83}}], "at_the_interface": [{"form": "in place of Ti, 1.6 Å from the plane", "such_places_per_nm2": 1.7, "r²SCAN+rVV10": {"site_without_the_guest": {"neighbours": "6 C at a mean 2.48 Å, 4 Si at a mean 2.63 Å and 3 Ti at a mean 3.31 Å", "Voronoi_volume_A3": 14.8}, "guest_off_that_site_A": 1.02, "guest_to_neighbours_A": {"Si": [2.54, 2.57, 2.59, 2.68, 2.87, 2.94], "Ti": [2.7, 2.9, 3.16], "C": [3.47, 3.49, 3.53, 3.54, 3.59, 3.6, 4.12, 4.2, 4.21, 4.27, 4.32, 4.33]}, "guest_Voronoi_volume_A3": 17.7, "largest_move_of_the_host_A": 0.57, "guest_Bader_charge_e": 1.36, "segregation_energy_eV": -1.66}}, {"form": "in place of Ti, 1.6 Å from the plane (the roomiest site)", "such_places_per_nm2": 1.7, "r²SCAN+rVV10": {"site_without_the_guest": {"neighbours": "7 Si at a mean 2.61 Å, 6 C at a mean 3.48 Å and 3 Ti at a mean 3.25 Å", "Voronoi_volume_A3": 16.3}, "guest_to_neighbours_A": {"Si": [2.53, 2.54, 2.61, 2.63, 2.65, 2.67, 2.87], "Ti": [2.98, 3.21, 3.45], "C": [3.43, 3.52, 3.74, 3.78, 3.89, 3.98, 4.11, 4.12, 4.14, 4.28]}, "guest_Voronoi_volume_A3": 17.3, "largest_move_of_the_host_A": 0.24, "guest_Bader_charge_e": 1.67, "segregation_energy_eV": -1.48}}, {"form": "in place of Ti, 1.6 Å from the plane", "such_places_per_nm2": 1.7, "r²SCAN+rVV10": {"site_without_the_guest": {"neighbours": "7 Si at a mean 2.59 Å, 6 C at a mean 3.51 Å and 3 Ti at a mean 3.24 Å", "Voronoi_volume_A3": 16.2}, "guest_to_neighbours_A": {"Si": [2.54, 2.55, 2.56, 2.59, 2.67, 2.78, 2.81], "Ti": [3.15, 3.22, 3.3], "C": [3.33, 3.45, 3.61, 3.69, 3.82, 3.86, 3.95, 4.03, 4.06, 4.07]}, "guest_Voronoi_volume_A3": 17.3, "largest_move_of_the_host_A": 0.18, "guest_Bader_charge_e": 1.69, "segregation_energy_eV": -1.42}}, {"form": "in place of Ti, 3.8 Å from the plane (the tightest site)", "such_places_per_nm2": 1.7, "r²SCAN+rVV10": {"site_without_the_guest": {"neighbours": "10 Si at a mean 2.62 Å and 4 Ti at a mean 3.19 Å", "Voronoi_volume_A3": 13.4}, "guest_to_neighbours_A": {"Si": [2.53, 2.54, 2.57, 2.58, 2.64, 2.67, 2.71, 2.77, 2.82, 2.89], "Ti": [3.05, 3.05, 3.19, 3.33]}, "guest_Voronoi_volume_A3": 13.9, "largest_move_of_the_host_A": 0.12, "guest_Bader_charge_e": 2.03, "segregation_energy_eV": 0.0}}], "lowest_form": {"segregation_energy_eV": {"r²SCAN+rVV10": -1.66, "rev-vdW-DF2": -1.68, "RPBE+D4": -2.0}, "agreement": "The methods agree on the sign. In r²SCAN+rVV10, rev-vdW-DF2 and RPBE+D4 the interface binds the guest. They span 0.34 eV, or 17% of the largest."}, "cohesion": {"method": "The cell is parted between its two materials by 13 Å of vacuum, with a dipole correction, and relaxed. The change in the work of separation is the guest's energy on the faces less that in its lowest form at the interface (Rice and Wang's measure), so a positive one strengthens it and a negative one embrittles it. This is ideal brittle parting, with no plasticity, and it matters only as far as the guest gathers there. r²SCAN+rVV10 relaxed 2 of the potential's forms on the faces. The two materials stay joined at the cell's second interface.", "lab_check": "This sort missed its lab check, of the sign of a guest's effect on adhesion. With the guest in the lowest form that counted on either face, r²SCAN (in some cases r²SCAN+rVV10) had the right sign in 12 of 13 cases where it lowers a measured adhesion, and in 6 of 11 where it raises one (3 of 11 before we found values on oxides' faces unsound, and stopped counting them). With the guest kept on the wire's face those were 9 of 13 and 9 of 11. Most of the measurements are loose, and a bare face can be far more reactive than a real one.", "doubts": ["Some of these results are doubtful; see the notes after them."], "with_the_guest_on_the_face_of_the_wire": {"form": "in place of Ti, 0.2 Å beneath the outermost plane of the face of TiSi2", "r²SCAN+rVV10": {"site_without_the_guest": {"neighbours": "6 Si at a mean 2.65 Å and 3 Ti at a mean 3.00 Å"}, "guest_to_neighbours_A": {"Si": [2.57, 2.58, 2.59, 2.77, 2.78, 3.03], "Ti": [2.75, 2.96, 3.13]}, "largest_move_of_the_host_A": 0.19, "guest_Bader_charge_e": 1.33, "change_in_work_function_eV": -0.05, "segregation_energy_eV": -2.36}, "change_in_work_of_separation_eV_per_guest": {"r²SCAN+rVV10": -0.69, "rev-vdW-DF2": -0.63, "RPBE+D4": -0.18}, "at_this_coverage": {"r²SCAN+rVV10": {"J_m2": -0.19, "percent_of_the_clean_work": -33.6}}, "agreement": "The methods agree on the sign. In r²SCAN+rVV10, rev-vdW-DF2 and RPBE+D4 it lowers the work of this parting, which may not be the easiest. They span 0.51 eV, or 74% of the largest."}, "with_the_guest_on_the_face_of_the_other_material": "No form there counted, so there's no value, though that parting may be the easier one.", "notes_on_the_results": {"doubts": ["So its faces are metastable, and the value of a guest that disturbs them is unsure by up to about 0.4 eV."]}}, "structure": {"about": "The lowest form at the interface, relaxed in r²SCAN+rVV10, in Å, from the guest outwards. The interface is normal to z.", "cell": [[7.103, 4.125, 0.0], [-7.145, 4.125, 0.0], [0.772, -0.391, 22.646]], "atoms": "Al 0.00 0.00 0.00; Si -1.91 -1.68 0.01; Si 2.32 -1.07 -0.28; Si -2.11 1.45 -0.41; Si 0.52 -1.41 -2.22; Ti 0.49 1.37 -2.28; Si 0.56 2.81 -0.14; Ti 0.47 -2.86 -0.11; Si -1.89 -0.18 -2.24; Ti 2.84 1.38 -0.12; C 0.05 -1.23 3.24; C 1.24 -0.54 3.21; C 1.23 0.83 3.20; C -1.14 -0.54 3.31; C 0.04 1.52 3.25; C -1.14 0.83 3.31; Si 2.88 0.04 -2.31; Ti -1.85 -2.79 -2.28; Si -1.80 2.87 -2.31; C 0.06 -2.60 3.19; C 2.43 -1.23 3.20; C -2.32 -1.23 3.30; C 2.42 1.52 3.17; C -2.33 1.52 3.30; C 0.03 2.90 3.23; Si -4.35 -0.20 -0.17; Ti -0.67 -0.73 -4.38; C 1.25 -3.29 3.13; Si 1.70 0.67 -4.39; C 2.44 -2.60 3.16; C -1.12 -3.29 3.27; C -2.31 -2.60 3.29; C -3.51 -0.54 3.24; C -3.52 0.83 3.23; Si -0.74 2.00 -4.40; C 3.61 -0.54 3.25; C 3.61 0.83 3.23; Ti -4.22 1.35 -2.18; Si -4.21 -1.38 -2.27; Si 1.68 -2.13 -4.35; Si 5.14 0.03 -0.05; Si -3.02 0.68 -4.36; Si -0.62 -3.45 -4.41; Si -3.08 -2.11 -4.41; C -4.69 -1.23 3.17; C 4.80 -1.23 3.29; Ti 4.06 -0.72 -4.39; C 0.10 0.25 6.38; C 1.29 -0.44 6.37; C -1.08 -0.44 6.43; Si -0.65 0.66 -6.50; C 0.09 1.62 6.40; C -5.89 -0.54 3.16; Ti 1.70 -0.73 -6.49; C 1.30 -1.82 6.38; C -1.07 -1.82 6.44; C 5.99 -0.54 3.28; C -2.27 0.24 6.46; C 2.48 0.24 6.40; Si -0.70 -2.12 -6.50; C 0.12 -2.51 6.41; C 1.28 2.31 6.40; C -1.09 2.31 6.46; Si -6.63 -0.06 -2.25; Si 1.66 2.02 -6.50; Ti -5.44 -0.73 -4.38; C -2.28 1.62 6.48; C 2.47 1.62 6.41; Ti -3.05 -0.72 -6.51; C -2.26 -2.51 6.47; C 2.49 -2.51 6.41; C -3.46 -0.44 6.46; Ti -0.70 3.40 -6.51; C 3.67 -0.44 6.46; Si -3.10 2.00 -6.50; C 0.12 -3.88 6.43; C -3.45 -1.82 6.46; C 3.67 -1.82 6.46; Si 4.10 0.67 -6.51; C -4.65 0.25 6.43; C 4.85 0.25 6.49; Si -5.40 0.67 -6.49; Si 0.47 -0.05 -8.61; C -5.83 -0.44 6.41; C 6.04 -0.44 6.48; Ti -1.88 1.34 -8.61; Si -1.83 -1.41 -8.61; Si 0.53 2.71 -8.61; Ti 0.52 -2.79 -8.61; Ti 2.87 1.34 -8.62; Si 2.92 -1.41 -8.61; Si -4.28 -0.04 -8.61; Ti 0.09 -1.12 9.78; Si -0.03 1.66 9.82; Si -2.17 0.21 9.82; Si 5.22 -0.04 -8.62; Si 2.56 0.22 9.81; Si 2.35 -2.45 9.82; Si -2.40 -2.45 9.82; Si 0.23 -3.92 9.82; Si 0.52 -1.39 -10.72; Ti 0.50 1.33 -10.76; Ti -4.66 -1.12 9.78; Si -1.88 -0.06 -10.72; Ti 4.84 -1.12 9.77; Si 2.86 -0.06 -10.73; Si -1.87 2.73 -10.73; Ti -1.86 -2.79 -10.78; Si -4.23 -1.39 -10.72; Ti -4.25 1.34 -10.77; Si -6.63 -0.06 -10.72"}, "run_times": ["r²SCAN+rVV10 stresses of the perfect crystal, for its lattice, in the DFT code (6 atoms): 131 s on 16 vCPUs (AMD EPYC).", "relaxations with the learned potential PET-MAD, which propose the guest's sites, 3 runs (96 to 111 atoms): 63 to 406 s each on 16 vCPUs (AMD EPYC, Intel Xeon).", "r²SCAN+rVV10 relaxation, 15 runs (96 to 111 atoms): 55 to 983 s each on 8 vCPUs (AMD EPYC, Intel Xeon).", "r²SCAN+rVV10 single point, with a search for lower electronic states, in the DFT code, 9 runs (96 to 111 atoms): 433 to 946 s each on 8 vCPUs (AMD EPYC, Intel Xeon).", "rev-vdW-DF2 stresses of the perfect crystal, for its lattice, in the DFT code (6 atoms): 64 s on 16 vCPUs (AMD EPYC).", "rev-vdW-DF2 single point, with a search for lower electronic states, in the DFT code, 6 runs (96 to 111 atoms): 273 to 420 s each on 8 vCPUs (AMD EPYC, Intel Xeon).", "RPBE+D4 stresses of the perfect crystal, for its lattice, in the DFT code (6 atoms): 67 s on 16 vCPUs (AMD EPYC).", "RPBE+D4 single point, with a search for lower electronic states, in the DFT code, 6 runs (96 to 111 atoms): 241 to 625 s each on 8 vCPUs (AMD EPYC, Intel Xeon)."]}